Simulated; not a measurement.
{"formula": "BaPrMn2O5", "space_group": "P4/mmm", "property": "a calculation that gave no result", "of": {"calculation": "the Boltzmann equation for a magnet"}, "method": {"name": "An attempt at harmonic phonons and their coupling to each spin's electrons by linear response in PBEsol, without spin–orbit coupling, and then at the Boltzmann equation", "program": "our DFT code"}, "notes": ["The remaining notes are on the crystal's structure and ground state.", "Pr is calculated as trivalent, with its 4f electrons held in the core, so their moment and levels are left out. Its PAW file is pslibrary's, regenerated with an added f projector that was set by agreement with VASP.", "Without a U, r²SCAN can turn an insulating oxide or halide with moments into a metal.", "r²SCAN can give a metal moments that are too large, or that the real one lacks, and can choose the wrong order."], "caution": "The crystal's structure or ground state is in some doubt; see the notes after the results.", "structure": {"cell": {"a": 3.98, "c": 7.656}, "sites": [["Ba", "1a", 0, 0, 0], ["Pr", "1b", 0, 0, 0.5], ["Mn", "2h", 0.5, 0.5, 0.2601], ["O", "1c", 0.5, 0.5, 0], ["O", "4i", 0, 0.5, 0.2998]], "relaxed_in": "r²SCAN", "starting_structure": "a calculated one from the Materials Project"}, "ground_state": {"method": "r²SCAN", "program": "our DFT code", "energy_above_hull_meV_per_atom": 0, "magnetic_order_without_4f_moments": "antiferromagnetic"}, "notes_on_the_results": {"notes": ["No value is given. The Boltzmann equation couldn't be solved along every direction. The run wasn't on the structure given, but on the one to which it relaxes again in PBEsol.", "The remaining notes are on the crystal's structure and ground state.", "The Mn ions lie on a symmetry axis and, by a rough count from the net moment, may have their d level partly filled, and no run started from a Jahn–Teller distortion that alternates from ion to ion. So r²SCAN could have missed a gap that needs such a distortion, or an order of the orbitals or charges."]}, "run_times": {"this_calculation": ["Our DFT code, PBEsol single point, 2 runs (9 atoms, spin-polarised): 10 s (64 k-points) and 70 s (810 k-points) on 4 vCPUs.", "Our DFT code, PBEsol relaxation (9 atoms, 294 k-points, spin-polarised, 6 steps): 1.8 min on 4 vCPUs (AMD EPYC).", "Our DFT code, PBEsol DFPT electron–phonon coupling with its ground state and Boltzmann resistivity (9 atoms, 486 k-points, 18-point q-mesh, 9,216-point fine k- and q-mesh, spin-polarised): 29 min on 60 vCPUs (Intel Xeon).", "Together these used 29 vCPU-hours."]}}